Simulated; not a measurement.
{"formula": "Ti2TaPb", "space_group": "P4/mmm", "property": "plasma frequency and Fermi velocity", "method": {"name": "r²SCAN", "program": "The DFT code and BoltzTraP2 26.3.1", "known_error": "In our tests on 28 metals, its plasma frequencies missed the measured ones by 13% in the median and were mostly too high, most of all in the magnets Fe and FeSn, at 1.7 and 2.6 times the measured."}, "notes": ["BoltzTraP2 interpolated the bands from 252 irreducible k-points. The sums over the Fermi surface are at 300 K, without spin–orbit coupling. The plasma frequency is Drude's, unscreened. All electrons are taken to have one mean free path λ, which isn't calculated. Correlations that make electrons heavier are left out."], "values": {"plasma_frequency_eV": 3.84, "rms_fermi_velocity_1e5_m_per_s": 4.18, "resistivity_times_mean_free_path_1e-16_ohm_m2": 14.5, "lowest_plasma_frequency_eV": 3.74, "highest_plasma_frequency_eV": 3.89, "resistivity_times_mean_free_path_along_best_axis_1e-16_ohm_m2": 13.1, "resistivity_times_mean_free_path_along_worst_axis_1e-16_ohm_m2": 15.3}, "structure": {"cell": {"a": 3.443, "c": 6.301}, "sites": [["Ti", "2g", 0, 0, 0.23], ["Ta", "1c", 0.5, 0.5, 0], ["Pb", "1d", 0.5, 0.5, 0.5]], "relaxed_in": "r²SCAN", "starting_structure": "a calculated one from the Open Quantum Materials Database"}, "ground_state": {"method": "r²SCAN", "program": "dft", "energy_above_hull_meV_per_atom": 10, "magnetic_order": "none"}, "notes_on_the_results": {"notes": ["The plasma frequency is 3.89 eV in the ab plane and 3.74 along c, with a root mean square of 3.84. On their own k-mesh, these sums have 0.60 states per eV and atom at the Fermi level.", "The resistivity times λ is 15.3 × 10⁻¹⁶ Ω m² in the ab plane and 13.1 along c, with a harmonic mean of 14.5."]}, "run_times": {"this_property": ["r²SCAN single point with band energies, 3 runs (4 atoms, 576 k-points): from 10 s (bands at 105 k-points) to 17 s (bands at 320 k-points) on 4 vCPUs (Intel Xeon), summing to 39 s.", "BoltzTraP2, band interpolation and Boltzmann transport, 2 runs (4 atoms, 5 bands): 3 s (105 irreducible k-points) and 4 s (252 irreducible k-points) on 4 vCPUs (AMD EPYC).", "Together these used 3.1 vCPU-minutes."]}}